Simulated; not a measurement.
{"formula": "Co2V2O5(SeO3)2", "space_group": "P2_1/m", "property": "effective masses", "method": {"name": "r²SCAN+U without spin–orbit coupling or phonons, as the bare bands' conductivity masses, averaged over each edge's carriers at 300 K", "program": "The DFT code and BoltzTraP2 26.3.1"}, "notes": ["A carrier's mass is the harmonic mean over directions.", "The distance to the next band is the least at one k-point, among the states within 0.1 eV of the edge.", "The moments are held in their order, which a real crystal may have lost at 300 K. Another order, even of nearly the same energy, can halve or double a heavy mass.", "Values are capped at 50 mₑ. A heavier mass is only rough, and the interpolation's noise can make it far too light.", "These masses can depend strongly on the U, and with the same U two codes differed by a quarter in one of our tests. Real carriers in such a crystal may hop as small polarons, which are left out.", "The remaining notes are on the crystal's structure and ground state.", "In our tests on oxides, the gap in r²SCAN with a U missed measured ones by 0.5 eV on average, and was about as often too wide as too narrow.", "r²SCAN+U can choose the wrong magnetic order, or give one to a crystal that really has none."], "caution": "Some of these results are doubtful; see the notes after them.", "structure": {"cell": {"a": 4.795, "b": 8.866, "c": 10.635, "beta": 101.12}, "sites": [["Co", "4f", 0.042, 0.07, 0.3663], ["V", "4f", 0.4642, 0.5617, 0.1495], ["Se", "2e", 0.6112, 0.25, 0.5499], ["Se", "2e", 0.8607, 0.25, 0.1016], ["O", "2e", 0.3121, 0.25, 0.4328], ["O", "2e", 0.682, 0.25, 0.8511], ["O", "2e", 0.8296, 0.25, 0.2553], ["O", "4f", 0.2121, 0.5973, 0.496], ["O", "4f", 0.2335, 0.041, 0.2082], ["O", "4f", 0.2495, 0.0764, 0.7395], ["O", "4f", 0.3741, 0.6002, 0.9525]], "relaxed_in": "r²SCAN+U (U = 2.3 eV on Co and 1 eV on V)", "starting_structure": "a measured one from the Crystallography Open Database"}, "values": {"electron_mass_mₑ": 2.4, "electron_masses_by_direction_mₑ": {"along b": 1.1, "along a": 3.6, "normal to the ab plane": "over 50"}, "electron_density_of_states_mass_mₑ": 6.0, "effective_density_of_conduction_states_at_300_K_per_cm3": 3.6e+20, "distance_to_the_next_conduction_band_of_its_spin_eV": 0.0, "hole_mass_mₑ": 19, "hole_masses_by_direction_mₑ": {"along b": 7.5, "at 13° from c": "over 50", "at 13° from the normal to the bc plane": "over 50"}, "hole_density_of_states_mass_mₑ": 15, "effective_density_of_valence_states_at_300_K_per_cm3": 1.5e+21, "distance_to_the_next_valence_band_of_its_spin_eV": 0.0}, "ground_state": {"method": "r²SCAN+U", "program": "dft", "energy_above_hull_meV_per_atom": 0, "magnetic_order": "antiferromagnetic"}, "notes_on_the_results": {"notes": ["Electrons: 1.06 mₑ along b, 3.59 along a and over 240 normal to the ab plane, with a harmonic mean of 2.44. Their density-of-states mass, with all bands and valleys, is 5.95 mₑ. At the edge's own wavevector, the next band of its spin lies 0.15 eV higher. Among the states within 0.1 eV of the edge, that vertical distance falls to zero.", "Holes: 7.52 mₑ along b, 59 at 13° from c and 120 at 13° from the normal to the bc plane, with a harmonic mean of 18.9. Their density-of-states mass, with all bands and valleys, is 15.2 mₑ. Two bands of one spin meet at the edge.", "The magnetic cell is twice as large as the crystal's primitive cell. That folds the bands, so the next band can be the same one, brought from another wavevector."], "on_the_method": {"known_error": "We have no test on magnets or on bands as narrow as its holes', whose masses depend strongly on the functional and the U, and whose real carriers often hop as small polarons."}}, "run_times": {"this_property": ["r²SCAN+U single point with band energies, 11 runs (68 atoms, 48 k-points, spin-polarised): from 66 s (bands at 2 k-points) to 5.9 min (bands at 162 k-points) on 16 vCPUs (AMD EPYC), summing to 39 min.", "BoltzTraP2, band interpolation and Boltzmann transport (68 atoms, 30 bands, 656 irreducible k-points): 18 s on 4 vCPUs (AMD EPYC).", "Together these used 10 vCPU-hours."]}}